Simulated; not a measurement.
{"formula": "C10H8N2O7P2Sn3", "space_group": "P-1", "property": "band gap under pressure", "method": {"name": "r²SCAN+rVV10, from cells of slightly less and more volume with the shape and atoms relaxed, at 0 K", "program": "dft", "known_error": "In our tests of r²SCAN on nine mostly stiff crystals without moments, the gap's dE/d ln V was on average 1.0 eV from the measured one and its dE/dP 7 meV per GPa, though a soft crystal's error per GPa can be many times that."}, "notes": ["The slopes leave out spin–orbit coupling, which can change them.", "The remaining notes are on the crystal's structure and ground state.", "The gap in r²SCAN+rVV10 is typically 20 to 30% too narrow, by our tests."], "values": {"gap_slope_with_pressure_meV_per_GPa": -410, "gap_slope_with_log_volume_eV": 5.6, "least_direct_gap_slope_with_log_volume_eV": 5.08, "hydrostatic_bulk_modulus_GPa": 13.7}, "structure": {"cell": {"a": 6.977, "b": 9.885, "c": 12.613, "alpha": 104.8, "beta": 90.34, "gamma": 110.47}, "sites": [["N", "2i", 0.0273, 0.2929, 0.3637], ["N", "2i", 0.2233, 0.2874, 0.9054], ["H", "2i", 0.0587, 0.3964, 0.6466], ["H", "2i", 0.1318, 0.2989, 0.0616], ["H", "2i", 0.2036, 0.5738, 0.1115], ["H", "2i", 0.2373, 0.6715, 0.6691], ["H", "2i", 0.3056, 0.2761, 0.3979], ["H", "2i", 0.3249, 0.2977, 0.7532], ["H", "2i", 0.402, 0.5719, 0.7896], ["H", "2i", 0.5102, 0.5469, 0.4154], ["Sn", "2i", 0.1427, 0.9768, 0.6109], ["Sn", "2i", 0.1482, 0.0121, 0.8904], ["Sn", "2i", 0.3984, 0.0149, 0.2445], ["C", "2i", 0.028, 0.5345, 0.3629], ["C", "2i", 0.0718, 0.6178, 0.6493], ["C", "2i", 0.1912, 0.3633, 1.0032], ["C", "2i", 0.2315, 0.3524, 0.3866], ["C", "2i", 0.2313, 0.5163, 0.031], ["C", "2i", 0.2412, 0.5974, 0.3879], ["C", "2i", 0.2961, 0.3622, 0.8308], ["C", "2i", 0.3076, 0.5952, 0.954], ["C", "2i", 0.3444, 0.5027, 0.3975], ["C", "2i", 0.3395, 0.5151, 0.8517], ["P", "2i", 0.3645, 0.7953, 0.9855], ["P", "2i", 0.3777, 0.7979, 0.4175], ["O", "2i", 0.2506, 0.8183, 0.8925], ["O", "2i", 0.2828, 0.8484, 0.3328], ["O", "2i", 0.2886, 0.8368, 0.0983], ["O", "2i", 0.3234, 0.0212, 0.7571], ["O", "2i", 0.334, 0.8622, 0.5355], ["O", "2i", 0.4022, 0.1285, 0.014], ["O", "2i", 0.3951, 0.1778, 0.5856]], "relaxed_in": "r²SCAN+rVV10", "starting_structure": "a measured one from the Crystallography Open Database"}, "ground_state": {"method": "r²SCAN+rVV10", "program": "dft", "energy_above_hull_meV_per_atom": 174, "band_gap_eV": 2.01, "band_gap_with_spin_orbit_eV": 2.01, "magnetic_order": "none"}, "notes_on_the_results": {"notes": ["With 2% less and more volume (steps of 0.02 in ln V), and the shape and atoms relaxed, the pressure changes by +0.31 and −0.24 GPa, which is a bulk modulus of 13.7 GPa. Each 1% of volume changes a by 0.84%, b by 0.09% and c by 0.15%, and the angles too.", "The r²SCAN+rVV10 gap changes by −114 meV when squeezed and by +110 meV when stretched, so dE/d ln V is 5.60 eV and dE/dP is −409.6 meV per GPa.", "The least direct gap changes by −104 meV when squeezed and by +99 meV when stretched, so its dE/d ln V is 5.08 eV and its dE/dP is −371.9 meV per GPa."]}, "run_times": {"this_property": ["r²SCAN+rVV10 relaxation in a fixed cell, 11 runs (64 atoms, 64 k-points): from 63 s (1 step) to 4.6 min (8 steps) on 16 vCPUs, summing to 27 min.", "r²SCAN+rVV10 single point with band energies, 3 runs (64 atoms, 18 k-points): from 25 s (bands at 28 k-points) to 31 s (bands at 40 k-points) on 16 vCPUs, summing to 87 s.", "Together these used 7.6 vCPU-hours."]}}